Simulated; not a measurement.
{"formula": "C6H4N4S3", "space_group": "P2_1/c", "property": "orbital make-up of the electronic states", "method": {"name": "r²SCAN+rVV10, with Löwdin's projections of the states", "program": "our DFT code", "known_error": "In our tests on 61 crystals, our DFT code and VASP agreed within 0.05 eV on a centre and 1 point on a share nine times in ten, but another choice of orbitals often changes a share by 10 to 60% of itself, and typically moves a centre by 0.1 eV, or by 0.3 for an early metal's d and 0.7 for a metal's p."}, "notes": ["Our DFT code projects the states on free atoms' orbitals, made orthogonal by Löwdin's method, and our own script averages over energy, so counts and shares are approximate.", "A shell's centre is the mean energy of the middle 80% of its filled states, over all its element's atoms, and its marks are the means around their 10% and 90% points. Its count includes its share of the bonds, so a formally empty shell has one too.", "What a shell has below the lowest energy that is counted, as in the 2s bands of N, O and F, is left out, so its count can be short.", "Energies are from the valence-band top, and states are counted down to −12 eV. A shell may have gaps between its marks, so its centre is a mean and needn't be a level. Weight in a distant band can pull a mark far out, and the centre too.", "The shares of the highest filled and the lowest empty state are means over any states that are degenerate with them. Those within 0.3 eV can differ, since a flatter band nearby can outweigh that state.", "The rest of the states lies in shells that aren't named, such as most elements' outer s, or in no orbital, as between the atoms.", "The remaining notes are on the crystal's structure and ground state.", "In a crystal of molecules, the gap in r²SCAN+rVV10 was typically 35 to 45% narrower than by G₀W₀ in our tests."], "structure": {"cell": {"a": 8.421, "b": 14.011, "c": 7.743, "beta": 103.85}, "sites": [["C", "4e", 0.0598, 0.2241, 0.1404], ["C", "4e", 0.2115, 0.1345, 0.7268], ["C", "4e", 0.2073, 0.6413, 0.5619], ["C", "4e", 0.294, 0.5405, 0.131], ["C", "4e", 0.3058, -0.0007, 0.4627], ["C", "4e", 0.3191, 0.6941, 0.4824], ["H", "4e", 0.169, 0.5645, 0.1226], ["H", "4e", 0.1797, 0.682, 0.6712], ["H", "4e", 0.2623, 0.5732, 0.6134], ["H", "4e", 0.3787, 0.6003, 0.1673], ["N", "4e", 0.0151, 0.6996, 0.9364], ["N", "4e", 0.0722, 0.1183, 0.6134], ["N", "4e", 0.3158, 0.0333, 0.3299], ["N", "4e", 0.4078, 0.7345, 0.4149], ["S", "4e", 0.0196, 0.6095, 0.4004], ["S", "4e", 0.2488, 0.2461, 0.2825], ["S", "4e", 0.3565, 0.047, 0.8091]], "relaxed_in": "r²SCAN+rVV10", "starting_structure": "a measured one from the Crystallography Open Database"}, "values": {"filled_shells": {"C 2p": {"electrons_per_atom": 2.5, "centre_eV": -5.41, "lower_mark_eV": -8.4, "upper_mark_eV": -2.5}, "H 1s": {"electrons_per_atom": 0.6, "centre_eV": -6.07, "lower_mark_eV": -7.9, "upper_mark_eV": -2.7}, "N 2p": {"electrons_per_atom": 3.4, "centre_eV": -3.52, "lower_mark_eV": -7.8, "upper_mark_eV": -1.4}, "S 3p": {"electrons_per_atom": 3.8, "centre_eV": -3.33, "lower_mark_eV": -7.5, "upper_mark_eV": -0.5}}, "shares_within_0.3_eV_of_the_valence_band_top_percent": {"S 3p": 57, "N 2p": 25, "C 2p": 14, "H 1s": 1, "the rest": 2}, "shares_within_0.3_eV_of_the_conduction_band_bottom_percent": {"C 2p": 46, "S 3p": 26, "N 2p": 16, "H 1s": 1, "the rest": 11}, "shares_of_the_highest_filled_state_percent": {"S 3p": 55, "N 2p": 26, "C 2p": 15, "H 1s": 1, "the rest": 2}, "shares_of_the_lowest_empty_state_percent": {"C 2p": 44, "S 3p": 27, "N 2p": 15, "H 1s": 1, "the rest": 13}}, "ground_state": {"method": "r²SCAN+rVV10", "program": "our DFT code", "energy_above_hull_meV_per_atom": 361, "magnetic_order": "none"}, "run_times": {"this_property": ["Our DFT code, r²SCAN+rVV10 single point with density of states (68 atoms, 36 k-points, 224-point k-mesh for the density of states): 3.4 min on 16 vCPUs (Intel Xeon)."]}}